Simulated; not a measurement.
{"step": "SiH2Cl2* → SiH2Cl* + Cl*", "covered_by": "Cl*, 14 in the cell, or 10.3 a nm²", "face": "C54-TiSi₂(111)", "about": "Part of a network of reactions for the thermal atomic layer deposition of TiSi2 on itself. The slab was cut from the crystal at rev-vdW-DF2's lattice (a = 4.805, b = 8.267, c = 8.541 Å), and is 6.9 Å thick, with its lowest 42% of atoms held and Si outermost. In rev-vdW-DF2 it had the lowest surface energy of 26 endings of 9 low-index faces that aren't polar, each in its smallest cell, at chemical potentials midway between those of the film's equilibria with its two neighbouring solids. In rev-vdW-DF2's tests of this slab with Cl, CO and an adatom, a finer k-mesh than the energies' moved an energy of adsorption by up to 0.01 eV (1.1%), a wider cell (where the site was the same) by 0.006 eV (0.5%), and more held layers by 0.04 eV (3.5%), where the percentages are of those energies' mean size. The film is taken to be this form of the crystal, though it may grow in another, or be amorphous.", "method": "Plane-wave PAW DFT in our DFT code. rev-vdW-DF2 made the structures and vibrations, from starts that learned potentials proposed, and r²SCAN+rVV10, optB88-vdW and RPBE are single points on those structures. optB88-vdW is close kin to rev-vdW-DF2, so their agreement shows little. RPBE has no dispersion, so it binds large fragments too weakly, to the slab and to each other. A star marks what is adsorbed. Energies are electronic, with no zero-point energy unless they say so. PET-MAD ran with D3 dispersion. The slab is Ti24Si48, with its lowest 30 atoms held, in a cell of 1.36 nm² by 25 Å, with a dipole correction. Its k-mesh is 2×2 shifted for structures and 3×3 for energies, which are extrapolated from a Gaussian smearing of 0.2 eV. Each energy had a search for lower electronic states. rev-vdW-DF2's also tested for a magnet, and the other methods have spin only where it found one. In a bond or a structure the slab's atoms are marked (s) and the layer's (l), and z is from the slab's highest atom under the layer alone. Atoms count as bonded within 1.22 times the sum of their covalent radii plus 0.1 Å, and hollows of different stacking aren't told apart. Wavenumbers are with the slab held still, so by the reduced mass the stretch of a bond to one of its atoms is too low, by up to about half where that atom is much the lighter. The layer is held still too, so the stretch of a heavy atom's bond to one of its light atoms can be several times too low. The layer's copies are spectators, and whatever the equation names is added to them. Every structure has that same count, which stay whole on the slab but are arranged anew, and its energy is taken against the layer alone, as its own search arranged it, which needn't be the lowest way. What is added can squeeze the spectators into the rest of a small cell, which can cost more than on a wide face at this coverage. Only a metal atom that is added, bare or in a complex, may bond to spectators, and not if one of its ligands is their like. Any other bond to one counts as another species, and so as another step. Whether such a layer would form, or last at a process's temperature, isn't tested here. Each reactant and product is at its lowest found, in a cell of its own with the whole layer. But SiH2Cl2* was sought by landing the free molecule, so a lower form may lie behind a barrier. A path may pass through such a form, and the values still count from the given one.", "the_layer_alone_in_rev-vdW-DF2": {"copies_by_their_bonds": {"Cl to 1 Si and 1 Ti": 6, "Cl to 1 Si": 6, "Cl to 1 Si and 2 Ti": 2}, "it_rebuilds_the_face": "It moves atoms of the slab by up to about 1.6 Å."}, "search": "The learned potential PET-MAD began 36 scans and 80 guesses with the bonds half made, tried tops in 144 further arrangements of the spectators, and refined the lowest. DFT tried 1 of its lowest paths, and a lower one may exist. Moves between sites, of the spectators too, are taken to be faster than the step.", "known_errors": ["Against 15 barriers of small molecules on Ru, Rh, Ir and NiAl, derived from measurements (three are those of functionals that match molecular beams, one of them RPBE), the mean absolute error was 0.41 eV (46% of the mean size) in rev-vdW-DF2, 0.50 (55%) in r²SCAN+rVV10, 0.35 (39%) in optB88-vdW and 0.16 (18%) in RPBE. On average rev-vdW-DF2 put the 7 from the gas 0.56 eV (77%) too low, the 5 splittings on the surface 0.29 eV (31%) too low and the 3 recombinations 0.28 eV (22%) too high. In rev-vdW-DF2, 29 differences between them of over 0.2 eV (0.87 on average) were 58% off, and 86% had the right sign. So rev-vdW-DF2 missed our pass mark (0.2 eV and 25%, with differences under 50% off and 85% right in sign). RPBE met it. Trends between faces are barely tested. No measured case had a halogen, a precursor or a large ligand, or was on Mo or a silicide.", "That check is of clean faces. Among spectators only two values were checked, water's binding among O on Ru and CO's barrier to burning among O on Rh (with 0.44 of a layer, against the measured 0.5), and the mean absolute error was 0.18 eV (20% of the mean size) in rev-vdW-DF2, 0.33 (37%) in r²SCAN+rVV10, 0.18 (21%) in optB88-vdW and 0.27 (30%) in RPBE. These are too few for a pass.", "A lower arrangement may exist. A fragment that is no step's reactant has seldom had such a start.", "Of 161 random states and tops on covered faces, a search twice as long from another seed found one lower by over 0.1 eV for 29 (18%), by 1.12 eV at most, and only a higher one for 25. It found one for 1 of the 2 that had none.", "In 14 random cases with no spin in the narrower cells, VASP's r²SCAN+rVV10 gave the saddles' heights over their two ends within 0.008 eV of this program's on average (1.0% of their mean size), and 0.04 eV at worst."], "outcome": "On the lowest proposed path DFT couldn't converge this step's saddle, so the barrier is only an estimate, which may be too high or too low. The top is no stationary point: DFT relaxed it with its reacting coordinates held where PET-MAD's path was highest, and with springs on any other bond within the adsorbate that was about to part. ", "reaction_energy_eV": {"covered": {"r²SCAN+rVV10": 0.1, "optB88-vdW": 0.22, "RPBE": 1.32, "signs": "agree"}, "clean": {"rev-vdW-DF2": -0.31, "r²SCAN+rVV10": -0.25, "optB88-vdW": -0.33, "RPBE": -0.28}}, "in_rev-vdW-DF2": {"apart": {"SiH2Cl2*": "it lies clear of the slab", "Cl*": "Cl to 1 Si and 1 Ti", "SiH2Cl*": "Si to 1 Si"}, "at_the_top": {"bonds_to_the_slab_Å": {"Si2–Si(s)": [2.58, 2.58], "Si2–Ti(s)": [2.65], "H3–Ti(s)": [1.8], "H3–Si(s)": [1.85], "Cl5–Si(s)": [2.34]}, "own_bonds_Å": {"Cl1–Si2": 2.07, "Si2–H3": 1.77, "Si2–H4": 1.48, "Si2–Cl5": 2.37}, "bader_charge_e": -0.61, "bader_charges_e": {"Cl1": -0.7, "Si2": 1.81, "H3": -0.48, "H4": -0.6, "Cl5": -0.65}, "work_function_eV": {"the_layer_alone": 5.49, "with_it": 5.44}, "wavenumbers_cm-1": "85 106 111 128 151 189 251 279 501 588 748 792 819 1535 2170", "to_the_nearest_spectators_Å": ["Cl5–Cl(l) 3.09", "Cl1–Cl(l) 3.17", "Cl1–Cl(l) 3.24"], "structure_Å": "Cl1 0.00 0.00 2.28; Si2 0.31 1.31 0.72; H3 -1.36 1.20 0.13; H4 1.66 1.87 0.96; Cl5 -0.49 3.25 1.83; Ti(s) -0.99 1.66 -1.57; Si(s) 1.08 0.25 -1.50; Si(s) 0.01 3.61 -0.43; Si(s) -2.84 0.24 -0.43; Cl(l) -0.20 5.73 0.01; Cl(l) 0.07 -2.09 -0.09; Cl(l) -3.16 0.29 1.66"}}, "notes": ["SiH2Cl2* is bound differently on the clean face (Si to 2 Si and 1 Ti; H to 1 Si and 1 Ti), so the two faces' values are of unlike states.", "The clean face's top is no saddle.", "In RPBE the reactant lies above the free molecule at this structure, so barriers and rates from that state mean little there."], "doubts": ["Some of these results are doubtful; see the notes after them."], "notes_on_the_results": {"doubts": ["SiH2Cl2*, with the layer, moves an atom of the slab by about 2.02 Å, so it doesn't simply lie on the face as that was cut.", "In rev-vdW-DF2 1 of 5 starts of SiH2Cl2* didn't stay as they were. The lowest of those moved an atom of the surface by 2.4 Å, 0.33 eV below the given state, which may be short-lived.", "In rev-vdW-DF2 2 of 5 starts of SiH2Cl2* on the clean face didn't stay as they were. The lowest of those became SiHCl2* + H*, 0.19 eV below the given state, which may be short-lived.", "Cl*, with the layer, moves an atom of the slab by about 2.07 Å, so it doesn't simply lie on the face as that was cut.", "SiH2Cl*, with the layer, moves an atom of the slab by about 2.09 Å, so it doesn't simply lie on the face as that was cut.", "In rev-vdW-DF2 1 of 4 starts of SiH2Cl* didn't stay as they were. The lowest of those moved an atom of the surface by 2.5 Å, 0.23 eV below the given state, which may be short-lived.", "The top, with the layer, moves an atom of the slab by about 1.41 Å, so it doesn't simply lie on the face as that was cut.", "The top is taken against the reactant's rearranged layer too."]}, "run_times": ["a search for a fragment's layers with the learned potential PET-MAD (96 atoms): 2,036 s on 16 vCPUs (AMD EPYC).", "anneals by molecular dynamics, and relaxations with a learned potential, and not DFT (86 atoms): 77 s on one shared H100.", "relaxations with a learned potential, and not DFT (86 atoms): 2 s on one shared H100.", "rev-vdW-DF2 relaxation of a slab in our DFT code, 5 runs (86 atoms): 74 to 181 s each on 16 vCPUs (AMD EPYC).", "rev-vdW-DF2 single point on a slab in our DFT code, with a search for lower electronic states, 6 runs (86 to 91 atoms): 23 to 611 s each on 16 vCPUs (AMD EPYC, Intel Xeon).", "a search for a fragment's poses with the learned potential PET-MAD (77 atoms): 497 s on 16 vCPUs (AMD EPYC).", "a search for a step's saddles with the learned potential PET-MAD, 2 runs (77 to 91 atoms): 1,025 to 3,698 s each on 16 vCPUs (AMD EPYC, Intel Xeon).", "a search for a fragment's poses among spectators with the learned potential PET-MAD (91 atoms): 447 s on 16 vCPUs (Intel Xeon).", "rev-vdW-DF2 search for a saddle and its ends in our DFT code, with the learned potential PET-MAD choosing the steps (91 atoms): 1,463 s on 16 vCPUs (Intel Xeon).", "r²SCAN+rVV10 single point on a slab in our DFT code, with a search for lower electronic states, 3 runs (86 to 91 atoms): 189 to 324 s each on 16 vCPUs (AMD EPYC, Intel Xeon).", "optB88-vdW single point on a slab in our DFT code, with a search for lower electronic states, 3 runs (86 to 91 atoms): 48 to 96 s each on 16 vCPUs (AMD EPYC, Intel Xeon).", "RPBE single point on a slab in our DFT code, with a search for lower electronic states, 3 runs (86 to 91 atoms): 36 to 123 s each on 16 vCPUs (AMD EPYC, Intel Xeon).", "rev-vdW-DF2 force constants of an adsorbate by finite differences in our DFT code (91 atoms): 422 s on 16 vCPUs (AMD EPYC)."]}